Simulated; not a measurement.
{"formula": "O", "space_group": "Fmmm", "property": "a calculation that gave no result", "of": {"calculation": "magnetocrystalline anisotropy", "settings": {"functional": "r2SCAN", "self-consistent": false}}, "method": {"name": "magnetocrystalline anisotropy, for the crystal as relaxed in r²SCAN+rVV10", "program": "dft"}, "notes": ["The remaining notes are on the crystal's structure and ground state.", "Where the moments lie on non-metals, the gap in r²SCAN+rVV10 can be far narrower than a hybrid functional's.", "r²SCAN+rVV10 can choose the wrong magnetic order, or give one to a crystal that really has none."], "structure": {"cell": {"a": 3.349, "b": 4.435, "c": 7.37}, "sites": [["O", "8i", 0, 0, 0.0818]], "relaxed_in": "r²SCAN+rVV10", "starting_structure": "a calculated one from the Materials Project"}, "ground_state": {"method": "r²SCAN+rVV10", "program": "dft", "energy_above_hull_meV_per_atom": 0, "magnetic_order": "antiferromagnetic"}, "notes_on_the_results": {"notes": ["The anisotropy is not settled, since second variation couldn't be solved, and self-consistent runs alone aren't made for an order of so low a symmetry. The finest k-mesh has 150 points, with a smearing of 0.05 eV.", "The remaining notes are on the crystal's structure and ground state.", "The crystal's relaxation began in space group R-3m with 2 atoms in the primitive cell, and didn't keep that symmetry."]}, "run_times": {"this_calculation": ["r²SCAN single point with force-theorem magnetic anisotropy, stopped by an error (4 atoms, 150 k-points, spin-polarised): 5 s on 16 vCPUs (AMD EPYC).", "r²SCAN single point (4 atoms, 150 k-points, spin-polarised): 5 s on 4 vCPUs (AMD EPYC).", "pymatgen, Ewald sums of magnetic dipoles: 1 s on 4 vCPUs (AMD EPYC).", "Together these used 1.7 vCPU-minutes."]}}